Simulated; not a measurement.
{"formula": "Rb2AgVSe4", "space_group": "Fddd", "property": "Bader charges", "method": {"name": "r²SCAN+rVV10, with Bader's analysis of the density", "program": "our DFT code", "known_error": "In our tests on over 100 crystals, our DFT code's and VASP's mean charges of an element differed by 0.01 e in the median, and by about 0.3 e at most, in perchlorates, where our DFT code's match a calculation with all the electrons."}, "notes": ["A Bader charge is not an oxidation state: in a salt it's usually smaller, and in an alloy it also counts how the atoms share the space.", "Our own script averages the atoms' charges, and gives any maximum of the density on a bond between two like atoms of a non-metal or metalloid to those atoms.", "The remaining notes are on the crystal's structure and ground state.", "r²SCAN+rVV10 puts Cu's and Ag's filled d levels too high, so such a compound's gap is typically 0.6 to 1.1 eV too narrow, and can close."], "values": {"mean_charges_e": {"Rb": 0.82, "Ag": 0.24, "V": 1.42, "Se": -0.82}, "mean_basin_volumes_Å3": {"Rb": 28.3, "Ag": 22.7, "V": 10.6, "Se": 37.7}}, "structure": {"origin_choice": 2, "cell": {"a": 5.973, "b": 13.63, "c": 23.677}, "sites": [["Rb", "16g", 0.125, 0.125, 0.4429], ["Ag", "8a", 0.125, 0.125, 0.125], ["V", "8b", 0.125, 0.125, 0.625], ["Se", "32h", 0.0843, 0.2745, 0.9327]], "relaxed_in": "r²SCAN+rVV10", "starting_structure": "a measured one from the Crystallography Open Database"}, "ground_state": {"method": "r²SCAN+rVV10", "program": "our DFT code", "energy_above_hull_meV_per_atom": 0, "magnetic_order": "none"}, "run_times": {"this_property": ["Our DFT code, r²SCAN+rVV10 single point with Bader charges (16 atoms, 80 k-points): 20 s on 16 vCPUs (AMD EPYC)."]}}